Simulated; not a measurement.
{"formula": "Ca5Al2Sn", "space_group": "I4/mcm", "property": "plasma frequency and Fermi velocity", "method": {"name": "r²SCAN", "program": "The DFT code and BoltzTraP2 26.3.1", "known_error": "In our tests on 28 metals, its plasma frequencies missed the measured ones by 13% in the median and were mostly too high, most of all in the magnets Fe and FeSn, at 1.7 and 2.6 times the measured."}, "notes": ["BoltzTraP2 interpolated the bands from 160 irreducible k-points. The sums over the Fermi surface are at 300 K, without spin–orbit coupling. The plasma frequency is Drude's, unscreened. All electrons are taken to have one mean free path λ, which isn't calculated. Correlations that make electrons heavier are left out.", "These are the figures of the magnetic order that is given, and can change much with that order."], "values": {"plasma_frequency_eV": 1.28, "rms_fermi_velocity_1e5_m_per_s": 2.35, "resistivity_times_mean_free_path_1e-16_ohm_m2": 80.0, "lowest_plasma_frequency_eV": 1.2, "highest_plasma_frequency_eV": 1.32, "resistivity_times_mean_free_path_along_best_axis_1e-16_ohm_m2": 76.1, "resistivity_times_mean_free_path_along_worst_axis_1e-16_ohm_m2": 89.2}, "structure": {"cell": {"a": 8.167, "c": 14.976}, "sites": [["Ca", "4c", 0, 0, 0], ["Ca", "16l", 0.1789, 0.6789, 0.1408], ["Al", "8h", 0.3891, 0.8891, 0], ["Sn", "4a", 0, 0, 0.25]], "relaxed_in": "r²SCAN", "starting_structure": "a calculated one from the Alexandria database"}, "ground_state": {"method": "r²SCAN", "program": "dft", "energy_above_hull_meV_per_atom": null, "magnetic_order": "antiferromagnetic"}, "notes_on_the_results": {"notes": ["The plasma frequency is 1.32 eV in the ab plane and 1.20 along c, with a root mean square of 1.28. On their own k-mesh, these sums have 0.36 states per eV and atom at the Fermi level.", "The resistivity times λ is 76.1 × 10⁻¹⁶ Ω m² in the ab plane and 89.2 along c, with a harmonic mean of 80.0.", "The remaining notes are on the crystal's structure and ground state.", "The spin density's absolute value adds up to 1.41 μB per formula unit, and the moments within atomic spheres, without their signs, to 0.18. Before it's relaxed, this state lies 4.1 meV per atom below the one without spin, and 3.7 on a finer k-mesh. DFT often gives a metal weak moments that the real one lacks, so this one's may not be real.", "The energy above the hull has no value, since the competing phases weren't searched for spins that no one atom holds, which could lower them too. The crystal's state without spin lies at least 38 meV per atom above the hull, by our list of measured and predicted phases in the same method, and perhaps much more."]}, "run_times": {"this_property": ["r²SCAN single point with band energies (32 atoms, 100 k-points, bands at 16 k-points, spin-polarised): 11 min on 4 vCPUs (Intel Xeon).", "r²SCAN single point with band energies, 6 runs (32 atoms, 100 k-points, spin-polarised): from 2.7 min (bands at 30 k-points) to 6.9 min (bands at 320 k-points) on 16 vCPUs (Intel Xeon), summing to 32 min.", "BoltzTraP2, band interpolation and Boltzmann transport, 4 runs (32 atoms, 32 bands): from 4 s (160 irreducible k-points) to 6 s (72 irreducible k-points) on 4 vCPUs (Intel Xeon), summing to 22 s.", "Together these used 9.2 vCPU-hours."]}}